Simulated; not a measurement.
{"formula": "BP", "crystal": "BP", "space_group": "F-43m", "property": "how much a point defect lowers the lattice thermal conductivity", "of": {"defect": "O on P's site", "site": "4c (0.25, 0.25, 0.25)", "charge": 1, "unpaired_electrons": 0, "guest's_distance_from_that_site_in_r²SCAN_Å": 0.35, "masses_amu": {"O": 16.0, "P": 31.0}, "1e20_per_cm3_as_percent_of_the_atoms": 0.12}, "series": ["Defects on P's site in BP, at a charge of +1, as scatterers of heat", "O on P's site in BP, at each charge, as a scatterer of heat", "O on P's site in different crystals, at a charge of +1, as a scatterer of heat"], "method": {"programs": "VASP 6.6.1 for the forces, phono3py 4.13 for three-phonon scattering and the Boltzmann equation, FourPhonon 1.3 for four-phonon scattering, and our own scripts for the sum over the three lowest branches, isotope scattering (by Tamura's formula), relaxations, force constants and T-matrix", "steps": ["The defect's spin and starting structure were taken from a separate search of ours in VASP, among several structures. By that search's energies in r²SCAN, set against HSE06's band edges, this is its stable charge for Fermi levels from 0 to 0.75 eV above the valence-band top, in a gap of 1.96 eV.", "It was relaxed in r²SCAN in supercells of 64 and 216 sites, and from r²SCAN's structure in HSE06 and in PBEsol in 64, each at that method's own lattice constants, in a uniform background charge. Since one k-point can distort a defect in the small supercell, r²SCAN relaxed it there with 4 symmetric ones, and the force that one alone then leaves was taken out of the other two methods' relaxations. Its distances and stretching constants are given for the large supercell in r²SCAN, and for the small one in the other two.", "In each of those, force constants were calculated for the guest and its first neighbours, and for any far-moved or spin-bearing atoms and their neighbours, by moves of ±0.02 Å, with symmetry used for equivalent atoms. In r²SCAN's small supercell that was done for the nearest 17 atoms, out to about the second neighbours, and every method takes the outer ones' part from there. HSE06 and PBEsol take the change from the small supercell to the large one from r²SCAN. Further out, to about 9 Å, the change in the force constants comes from the defect's strain and the pure crystal's third-order constants.", "Each phonon's rate of scattering is the T-matrix's, which holds to all orders for one defect in an endless crystal (after Mingo and others, 2010). It's averaged over the defect's orientations, multiplied by the concentration, and added to the phonon's other rates. A rate that is given for a frequency is a weighted mean over the phonons within about 12% of it, each scaled to it as the fourth power (or within about 20% and as the square, for the pure crystal's). So near a sharp resonance it can be far from the rate at that very frequency. Mass and bonds interfere, so their separate parts don't add up to the whole. A resonance here is a frequency at which one scattering channel's phase shift rises through an odd multiple of π/2, where that channel scatters as strongly as it can. It may be sharp or very broad, and is counted only if the shift goes on by at least 0.1π before it falls back. The shifts are found with the crystal's spectrum smoothed over about 0.2% of its highest frequency, so a resonance that needs a sharper feature of that spectrum, such as a flat band's edge, isn't counted. In 200 tests on coarser grids of frequencies and wavevectors, 96% gave the same result within 3%. In the others the lowest resonance moved by up to 60%, or was found on only one grid.", "The pure crystal was relaxed in each method, at 0 K and with no thermal expansion. HSE06's was relaxed in r²SCAN with the hybrid's change in the forces and stress added, as found in a supercell of 64 atoms.", "Its harmonic force constants come from moving each atom by ±0.02 Å, in r²SCAN in a supercell of 216 atoms. HSE06's and PBEsol's are those, plus the method's own difference from r²SCAN in 64 atoms. Each supercell has one k-point, away from Γ, and a cutoff of 420 eV. The dipoles' long-range part has VASP's Born charges in PBEsol, and the electronic permittivity in r²SCAN from our DFT code.", "Its third- and fourth-order constants were fitted to the forces in small, randomly shaken supercells, in r²SCAN and in PBEsol. HSE06 has no fit of its own. It takes r²SCAN's, with the third order multiplied by 1.04, the ratio of the two methods' cubic forces in one shaken supercell.", "The conductivity is the lattice's alone, with three-phonon, four-phonon and natural isotope scattering, and is a mean over directions unless one is named. Relaxation times were summed over a mesh of 29,791 wavevectors, except in the three lowest branches, which our own script summed over 6,000 distinct ones that crowd towards Γ. There the three- and four-phonon rates are interpolated, with the three-phonon ones near Γ calculated on meshes two and four times as fine. For longer waves than were calculated, both are taken to fall as the square of the frequency. What the full solution of the Boltzmann equation adds to the relaxation times' result was taken from a mesh of 9,261 wavevectors, and the tunnelling between branches was added."], "known_error": "This method missed our pass mark against measurements at 300 K. For 11 impurities that give few free carriers, r²SCAN's added thermal resistivity is typically off by a factor of 1.6, either way, where the mark was 1.5. The worst three are off by 2.5 to 3, and the conductivity itself typically by 22%. Of 21 pairs of their samples that differ clearly, 15 are in the right order. A twelfth impurity gave no result. It's much worse for dopants that give free carriers. For five in Si, 3C-SiC and GaN, the measured added resistivity is typically four times r²SCAN's, and can be far more, probably because the carriers' own scattering is left out. So these values aren't those of a crystal with that many free carriers. The change in the force constants is cut off beyond the nearest atoms, in every method alike. Against r²SCAN's own forces for a frozen sound wave, on ten dopants, that put the bonds' part of the scattering off by about 10% in the middle of the acoustic band, and by a typical factor of 1.5 (2.7 at worst) at the lowest frequencies tested, either way. Against published calculations of 12 defects, r²SCAN's added resistivity is within 40% for nine. For three shallow dopants it's about two to four times smaller than theirs, which we haven't explained."}, "results": {"r²SCAN": {"mean_conductivity_at_300_K_without_free_carriers_W_per_m_K": {"pure": 452, "1e17 per cm³": 451, "1e18 per cm³": 443, "1e19 per cm³": 382, "1e20 per cm³": 199, "1e21 per cm³": 70.2}, "defects_per_cm3_that_lower_it_by": {"a tenth": 5.9e+18, "half": 7.3e+19}, "with_1e20_defects_per_cm3": {"fall_at_300_K_percent": 56, "added_thermal_resistivity_at_300_K_m_K_per_kW": 2.8, "conductivity_at_300_K_with_part_of_the_scattering_W_per_m_K": {"the change of mass alone": 370, "the change of the bonds alone": 183}, "other_conductivities_W_per_m_K": {"at 200 K": {"pure": 903, "with_defects": 319}, "at 400 K": {"pure": 297, "with_defects": 152}, "at 600 K": {"pure": 177, "with_defects": 109}, "with boundaries that limit free paths to 20 nm, at 300 K": {"pure": 34.1, "with_defects": 26.7}, "with boundaries that limit free paths to 100 nm, at 300 K": {"pure": 105, "with_defects": 60.5}, "with boundaries that limit free paths to 1000 nm, at 300 K": {"pure": 272, "with_defects": 117}}, "below_which_half_of_the_heat_is_carried_by_relaxation_times_at_300_K": {"frequency_THz": {"pure": 5.7}, "free_path_nm": {"pure": 540}}, "mean_scattering_rates_of_phonons_at_300_K_per_ns": {"1.5 THz": {"by_the_defects": 0.1, "by_their_mass_alone": 0.0079, "by_their_bonds_alone": 0.098, "in_the_pure_crystal": 2.3}, "2 THz": {"by_the_defects": 0.33, "by_their_mass_alone": 0.025, "by_their_bonds_alone": 0.32, "in_the_pure_crystal": 4.8}, "3 THz": {"by_their_mass_alone": 0.13, "in_the_pure_crystal": 7.2}, "4 THz": {"by_the_defects": 6.1, "by_their_mass_alone": 0.42, "by_their_bonds_alone": 7.2, "in_the_pure_crystal": 6.8}, "6 THz": {"by_the_defects": 47, "by_their_mass_alone": 2.5, "by_their_bonds_alone": 100, "in_the_pure_crystal": 15}, "8 THz": {"by_the_defects": 86, "by_their_mass_alone": 12, "by_their_bonds_alone": 89, "in_the_pure_crystal": 36}}}, "lowest_resonance": {"frequency_THz": 11}, "the_guest's_neighbours": [{"to": "3 B", "distance_Å": 1.67, "stretching_constant_eV_per_Å2": 0.5}, {"to": "1 B", "stretching_constant_eV_per_Å2": -1.5}], "P's_neighbours_in_the_pure_crystal": [{"to": "4 B", "distance_Å": 1.96, "stretching_constant_eV_per_Å2": 9.3}], "principal_stiffnesses_against_moving_that_atom_alone_eV_per_Å2": {"O": [8.8, 12.7, 12.7], "P in the pure crystal": [23.3, 23.3, 23.3]}}, "HSE06": {"mean_conductivity_at_300_K_without_free_carriers_W_per_m_K": {"pure": 513, "1e17 per cm³": 512, "1e18 per cm³": 501, "1e19 per cm³": 422, "1e20 per cm³": 214, "1e21 per cm³": 76.0}, "defects_per_cm3_that_lower_it_by": {"a tenth": 4.9e+18, "half": 6.3e+19}, "with_1e20_defects_per_cm3": {"fall_at_300_K_percent": 58, "added_thermal_resistivity_at_300_K_m_K_per_kW": 2.7, "conductivity_at_300_K_with_part_of_the_scattering_W_per_m_K": {"the change of mass alone": 411, "the change of the bonds alone": 202}, "other_conductivities_W_per_m_K": {"at 200 K": {"pure": 1010, "with_defects": 343}, "at 400 K": {"pure": 339, "with_defects": 164}, "at 600 K": {"pure": 202, "with_defects": 117}, "with boundaries that limit free paths to 20 nm, at 300 K": {"pure": 35.3, "with_defects": 27.7}, "with boundaries that limit free paths to 100 nm, at 300 K": {"pure": 112, "with_defects": 63.7}, "with boundaries that limit free paths to 1000 nm, at 300 K": {"pure": 305, "with_defects": 123}}, "below_which_half_of_the_heat_is_carried_by_relaxation_times_at_300_K": {"frequency_THz": {"pure": 5.9}, "free_path_nm": {"pure": 550}}, "mean_scattering_rates_of_phonons_at_300_K_per_ns": {"1.5 THz": {"by_the_defects": 0.1, "by_their_mass_alone": 0.0077, "by_their_bonds_alone": 0.095, "in_the_pure_crystal": 2.2}, "2 THz": {"by_the_defects": 0.32, "by_their_mass_alone": 0.024, "by_their_bonds_alone": 0.31, "in_the_pure_crystal": 4.2}, "3 THz": {"by_their_mass_alone": 0.13, "in_the_pure_crystal": 6.2}, "4 THz": {"by_the_defects": 6.0, "by_their_mass_alone": 0.41, "by_their_bonds_alone": 6.9, "in_the_pure_crystal": 6.6}, "6 THz": {"by_the_defects": 47, "by_their_mass_alone": 2.5, "by_their_bonds_alone": 91, "in_the_pure_crystal": 12}, "8 THz": {"by_the_defects": 86, "by_their_mass_alone": 12, "by_their_bonds_alone": 85, "in_the_pure_crystal": 32}}}, "lowest_resonance": {"frequency_THz": 11}, "the_guest's_neighbours": [{"to": "3 B", "distance_Å": 1.65, "stretching_constant_eV_per_Å2": 1.6}, {"to": "1 B"}], "P's_neighbours_in_the_pure_crystal": [{"to": "4 B", "distance_Å": 1.96, "stretching_constant_eV_per_Å2": 10.1}], "principal_stiffnesses_against_moving_that_atom_alone_eV_per_Å2": {"O": [9.6, 14.9, 14.9], "P in the pure crystal": [24.1, 24.1, 24.1]}}, "PBEsol": {"mean_conductivity_at_300_K_without_free_carriers_W_per_m_K": {"pure": 475, "1e17 per cm³": 474, "1e18 per cm³": 463, "1e19 per cm³": 385, "1e20 per cm³": 194, "1e21 per cm³": 68.9}, "defects_per_cm3_that_lower_it_by": {"a tenth": 4.4e+18, "half": 5.9e+19}, "with_1e20_defects_per_cm3": {"fall_at_300_K_percent": 59, "added_thermal_resistivity_at_300_K_m_K_per_kW": 3.1, "conductivity_at_300_K_with_part_of_the_scattering_W_per_m_K": {"the change of mass alone": 386, "the change of the bonds alone": 184}, "other_conductivities_W_per_m_K": {"at 200 K": {"pure": 938, "with_defects": 311}, "at 400 K": {"pure": 314, "with_defects": 148}, "at 600 K": {"pure": 187, "with_defects": 106}, "with boundaries that limit free paths to 20 nm, at 300 K": {"pure": 33.5, "with_defects": 26.4}, "with boundaries that limit free paths to 100 nm, at 300 K": {"pure": 104, "with_defects": 59.3}, "with boundaries that limit free paths to 1000 nm, at 300 K": {"pure": 280, "with_defects": 111}}, "below_which_half_of_the_heat_is_carried_by_relaxation_times_at_300_K": {"frequency_THz": {"pure": 5.5}, "free_path_nm": {"pure": 600}}, "mean_scattering_rates_of_phonons_at_300_K_per_ns": {"1.5 THz": {"by_the_defects": 0.13, "by_their_mass_alone": 0.0087, "by_their_bonds_alone": 0.12, "in_the_pure_crystal": 2.5}, "2 THz": {"by_the_defects": 0.41, "by_their_mass_alone": 0.028, "by_their_bonds_alone": 0.4, "in_the_pure_crystal": 4.5}, "3 THz": {"by_the_defects": 2.3, "by_their_mass_alone": 0.14, "by_their_bonds_alone": 2.4, "in_the_pure_crystal": 5.9}, "4 THz": {"by_the_defects": 8.5, "by_their_mass_alone": 0.47, "by_their_bonds_alone": 11, "in_the_pure_crystal": 6.4}, "6 THz": {"by_the_defects": 71, "by_their_mass_alone": 3.1, "by_their_bonds_alone": 100, "in_the_pure_crystal": 13}, "8 THz": {"by_the_defects": 85, "by_their_mass_alone": 14, "by_their_bonds_alone": 79, "in_the_pure_crystal": 41}}}, "lowest_resonance": {"frequency_THz": 9.5}, "the_guest's_neighbours": [{"to": "3 B", "distance_Å": 1.65}, {"to": "1 B"}], "P's_neighbours_in_the_pure_crystal": [{"to": "4 B", "distance_Å": 1.96, "stretching_constant_eV_per_Å2": 9.5}], "principal_stiffnesses_against_moving_that_atom_alone_eV_per_Å2": {"O": [8.3, 13.8, 13.8], "P in the pure crystal": [22.4, 22.4, 22.4]}}}, "structure": {"host": {"cell_in_Å": {"r²SCAN": {"a": 4.532}, "HSE06": {"a": 4.516}, "PBEsol": {"a": 4.521}}, "sites_in_r²SCAN": [["B", "4a", 0.0, 0.0, 0.0], ["P", "4c", 0.25, 0.25, 0.25]], "starting_structure": "a measured one from the Crystallography Open Database"}, "the_guest's_place_in_r²SCAN_as_fractions_of_the_cell": [0.294, 0.294, 0.294], "nearby_atoms_in_r²SCAN_in_Å_from_the_guest_with_x_along_a_and_y_in_the_plane_of_a_and_b": [["O", 0.0, 0.0, 0.0], ["B", 0.86, 0.86, -1.15], ["B", 0.86, -1.15, 0.86], ["B", -1.15, 0.86, 0.86], ["B", -1.55, -1.55, -1.55], ["P", 2.07, 2.07, -0.17], ["P", 2.07, -0.17, 2.07], ["P", -0.17, 2.07, 2.07], ["P", -0.22, 2.02, -2.4], ["P", -0.22, -2.4, 2.02], ["P", 2.02, -2.4, -0.22], ["P", 2.02, -0.22, -2.4], ["P", -2.4, 2.02, -0.22], ["P", -2.4, -0.22, 2.02], ["B", 0.95, 0.95, 3.22], ["B", 3.22, 0.95, 0.95], ["B", 0.95, 3.22, 0.95]]}, "notes": {"on all the methods": ["These values are for this defect alone, spread at random, with no clusters or precipitates. The higher concentrations may be far more than the crystal can dissolve.", "A charged defect comes with free carriers or with other defects that balance its charge, and their own scattering is left out, as is any heat that carriers conduct. For a shallow dopant, the free carriers can scatter more than the dopant does.", "Spin–orbit coupling is left out.", "In r²SCAN, the added resistivity at 1e20 per cm³ changes by 0.18% without the finest mesh of wavevectors, by relaxation times, and by 4.4% if the second neighbours' own force constants come from the strain alone.", "The pure crystal's own force constants and scattering rates were calculated once beforehand, in 77 core-hours, which the runs below leave out.", "VASP prints its BRMIX warning once in a charged cell's first, rough run, since that starts from neutral atoms' density. That one is harmless."]}, "run_times": ["r²SCAN relaxation in VASP (64 atoms): 198 s on 32 vCPUs (Intel Xeon).", "r²SCAN relaxation in VASP, 2 runs (64 to 216 atoms): 29 to 590 s each on 16 vCPUs (AMD EPYC, Intel Xeon).", "r²SCAN force constants in VASP, 5 runs (64 to 216 atoms): 447 to 1,083 s each on 16 vCPUs (AMD EPYC, Intel Xeon).", "the change in the force constants, and the supercell's stability, 4 runs: 2 s each on 4 vCPUs (AMD EPYC, Intel Xeon).", "the T-matrix, and the Boltzmann equation in phono3py, 3 runs: 303 to 445 s each on 16 vCPUs (AMD EPYC, Intel Xeon).", "the scattering's phase shifts, for any resonances, 3 runs: 77 to 81 s each on 16 vCPUs (AMD EPYC, Intel Xeon).", "HSE06 relaxation in VASP (64 atoms): 276 s on 16 vCPUs (Intel Xeon).", "HSE06 force constants in VASP (64 atoms): 1,047 s on 16 vCPUs (AMD EPYC).", "PBEsol relaxation in VASP (64 atoms): 38 s on 16 vCPUs (AMD EPYC).", "PBEsol force constants in VASP (64 atoms): 151 s on 16 vCPUs (Intel Xeon)."]}